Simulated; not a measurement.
{"series": "Crystals in Pm-3m with 1 Li and 1 X in the primitive cell: Hall coefficients", "what_changes": "the element X, and at times its site or the structure's type", "about": "These values are gathered from the members' own records, and the series may have further members that aren't given here. A pair of members is compared in the methods that have both. The methods disagree on it if two put it in opposite orders, each by more than any stated margin, and it's otherwise too close to tell if one is within that margin. Signs are counted likewise. A percentage is null where the mean size is within the margin. Agreement between methods doesn't show that they're right.", "quantities": [{"quantity": "the mean weak-field Hall coefficient at 295 K, for equal mean free paths, in 1e-10 m³/C", "methods_and_checks": ["Plane-wave PAW DFT, on perfect crystals at zero pressure, some of which may really be disordered, or stable only at another pressure or temperature. The main method is r²SCAN. Every method takes the main one's 0 K lattice. The transport is semiclassical, and the scattering isn't calculated: all states are assumed to have equal paths. The mean is a third of the Hall tensor's trace, and is negative for electrons. Our Hall coefficients missed their lab check, which was fixed beforehand for equal paths. In 15 nonmagnetic compounds at room temperature, two of them silicides and none an aluminide, the main method's differed from the measured ones by a median 59%, with one sign wrong, and 5 of 14 elements' signs were wrong too. For equal times the compounds' differed by 57%, with no sign wrong. With the phonons' own scattering they differed by 39%, with no sign wrong, in the 14 that gave a value. Most of the measurements are of films or were read off figures, and three doubtful ones were left out. Other studies of three of our worst misses, which we looked for only afterwards, differ from those used by up to tenfold and lie nearer to ours, so these figures may overstate our errors up to twofold."], "members": [{"member": "LiPd (Pm-3m)", "r²SCAN": -0.895, "PBEsol": 0.025, "LAK": -1.56, "HSE06": -1.57, "r²SCAN with spin–orbit coupling": -0.864}, {"member": "LiAg (Pm-3m)", "r²SCAN": -1.21, "PBEsol": -1.24, "LAK": -1.2, "HSE06": -1.18, "r²SCAN with spin–orbit coupling": -1.19}, {"member": "LiHg (Pm-3m)", "r²SCAN": -0.641, "PBEsol": -0.63, "LAK": -0.695, "HSE06": -0.569, "r²SCAN with spin–orbit coupling": -0.456}, {"member": "LiTl (Pm-3m)", "note": "In r²SCAN its bands' parts of the mean Hall coefficient for equal paths nearly cancel, so unequal scattering could change even its sign.", "r²SCAN": -0.111, "PBEsol": -0.139, "LAK": -0.132, "HSE06": -0.106, "r²SCAN with spin–orbit coupling": -0.323}, {"member": "LiPb (Pm-3m)", "note": "Its lattice has imaginary harmonic phonons at 295 K in r²SCAN, of up to 5.8i meV. Whether the real crystal keeps this structure wasn't calculated. In r²SCAN the program warned that its phonons hadn't converged with their meshes. In r²SCAN its bands' parts of the mean Hall coefficient for equal paths nearly cancel, so unequal scattering could change even its sign.", "r²SCAN": -0.062, "PBEsol": -0.157, "LAK": -0.062, "HSE06": -0.103, "r²SCAN with spin–orbit coupling": -0.626}], "agreement": {"margin": 0.05, "all methods": {"on_each_member's_sign": {"agree": 4, "disagree": 0, "too_close_to_tell": 1}, "on_each_pair's_order": {"agree": 4, "disagree": 6}}, "PBEsol against r²SCAN": {"on_each_member's_sign": {"agree": 4, "disagree": 0, "too_close_to_tell": 1}, "on_each_pair's_order": {"agree": 6, "disagree": 3, "too_close_to_tell": 1}, "mean_difference": 0.156, "mean_absolute_difference_as_percent_of_the_mean_size": 37.1, "mean_absolute_difference_in_changes_between_members_as_percent_of_their_mean_size": 67.2}, "LAK against r²SCAN": {"on_each_member's_sign": {"agree": 5, "disagree": 0}, "on_each_pair's_order": {"agree": 8, "disagree": 1, "too_close_to_tell": 1}, "mean_difference": -0.146, "mean_absolute_difference_as_percent_of_the_mean_size": 25.7, "mean_absolute_difference_in_changes_between_members_as_percent_of_their_mean_size": 45.6}, "HSE06 against r²SCAN": {"on_each_member's_sign": {"agree": 5, "disagree": 0}, "on_each_pair's_order": {"agree": 8, "disagree": 1, "too_close_to_tell": 1}, "mean_difference": -0.122, "mean_absolute_difference_as_percent_of_the_mean_size": 28.2, "mean_absolute_difference_in_changes_between_members_as_percent_of_their_mean_size": 50.8}, "r²SCAN with spin–orbit coupling against r²SCAN": {"on_each_member's_sign": {"agree": 5, "disagree": 0}, "on_each_pair's_order": {"agree": 8, "disagree": 1, "too_close_to_tell": 1}, "mean_difference": -0.108, "mean_absolute_difference_as_percent_of_the_mean_size": 34.7, "mean_absolute_difference_in_changes_between_members_as_percent_of_their_mean_size": 56.5}}}, {"quantity": "the mean weak-field Hall coefficient at 295 K, for equal relaxation times, in 1e-10 m³/C", "methods_and_checks": ["Plane-wave PAW DFT, on perfect crystals at zero pressure, some of which may really be disordered, or stable only at another pressure or temperature. The main method is r²SCAN. Every method takes the main one's 0 K lattice. The transport is semiclassical, and the scattering isn't calculated: all states are assumed to have equal times. The mean is a third of the Hall tensor's trace, and is negative for electrons. Our Hall coefficients missed their lab check, which was fixed beforehand for equal paths. In 15 nonmagnetic compounds at room temperature, two of them silicides and none an aluminide, the main method's differed from the measured ones by a median 59%, with one sign wrong, and 5 of 14 elements' signs were wrong too. For equal times the compounds' differed by 57%, with no sign wrong. With the phonons' own scattering they differed by 39%, with no sign wrong, in the 14 that gave a value. Most of the measurements are of films or were read off figures, and three doubtful ones were left out. Other studies of three of our worst misses, which we looked for only afterwards, differ from those used by up to tenfold and lie nearer to ours, so these figures may overstate our errors up to twofold."], "members": [{"member": "LiPd (Pm-3m)", "r²SCAN": -1.45, "PBEsol": -1.31, "LAK": -1.49, "HSE06": -1.49, "r²SCAN with spin–orbit coupling": -1.44}, {"member": "LiAg (Pm-3m)", "r²SCAN": -0.67, "PBEsol": -0.666, "LAK": -0.684, "HSE06": -0.672, "r²SCAN with spin–orbit coupling": -0.719}, {"member": "LiHg (Pm-3m)", "r²SCAN": -0.902, "PBEsol": -0.908, "LAK": -0.955, "HSE06": -0.865, "r²SCAN with spin–orbit coupling": -0.581}, {"member": "LiTl (Pm-3m)", "note": "In r²SCAN its bands' parts of the mean Hall coefficient for equal paths nearly cancel, so unequal scattering could change even its sign.", "r²SCAN": -0.018, "PBEsol": -0.017, "LAK": -0.027, "HSE06": 0.005, "r²SCAN with spin–orbit coupling": -0.377}, {"member": "LiPb (Pm-3m)", "note": "Its lattice has imaginary harmonic phonons at 295 K in r²SCAN, of up to 5.8i meV. Whether the real crystal keeps this structure wasn't calculated. In r²SCAN the program warned that its phonons hadn't converged with their meshes. In r²SCAN its bands' parts of the mean Hall coefficient for equal paths nearly cancel, so unequal scattering could change even its sign.", "r²SCAN": -0.092, "PBEsol": -0.236, "LAK": -0.09, "HSE06": -0.153, "r²SCAN with spin–orbit coupling": -0.57}], "agreement": {"margin": 0.05, "all methods": {"on_each_member's_sign": {"agree": 4, "disagree": 0, "too_close_to_tell": 1}, "on_each_pair's_order": {"agree": 8, "disagree": 1, "too_close_to_tell": 1}}, "PBEsol against r²SCAN": {"on_each_member's_sign": {"agree": 4, "disagree": 0, "too_close_to_tell": 1}, "on_each_pair's_order": {"agree": 10, "disagree": 0}, "mean_difference": -0.001, "mean_absolute_difference_as_percent_of_the_mean_size": 9.4, "mean_absolute_difference_in_changes_between_members_as_percent_of_their_mean_size": 15.7}, "LAK against r²SCAN": {"on_each_member's_sign": {"agree": 4, "disagree": 0, "too_close_to_tell": 1}, "on_each_pair's_order": {"agree": 10, "disagree": 0}, "mean_difference": -0.0228, "mean_absolute_difference_as_percent_of_the_mean_size": 3.8, "mean_absolute_difference_in_changes_between_members_as_percent_of_their_mean_size": 3.8}, "HSE06 against r²SCAN": {"on_each_member's_sign": {"agree": 4, "disagree": 0, "too_close_to_tell": 1}, "on_each_pair's_order": {"agree": 10, "disagree": 0}, "mean_difference": -0.0086, "mean_absolute_difference_as_percent_of_the_mean_size": 5.2, "mean_absolute_difference_in_changes_between_members_as_percent_of_their_mean_size": 7.0}, "r²SCAN with spin–orbit coupling against r²SCAN": {"on_each_member's_sign": {"agree": 4, "disagree": 0, "too_close_to_tell": 1}, "on_each_pair's_order": {"agree": 8, "disagree": 1, "too_close_to_tell": 1}, "mean_difference": -0.111, "mean_absolute_difference_as_percent_of_the_mean_size": 38.9, "mean_absolute_difference_in_changes_between_members_as_percent_of_their_mean_size": 53.5}}}, {"quantity": "the mean weak-field Hall coefficient at 295 K, for the phonons' own scattering, in 1e-10 m³/C", "methods_and_checks": ["Plane-wave PAW DFT, on perfect crystals at zero pressure, some of which may really be disordered, or stable only at another pressure or temperature. The main method is r²SCAN. The linearised Boltzmann equation was solved at 295 K, at each functional's own 0 K lattice and without spin–orbit coupling, with harmonic phonons and their couplings from density-functional perturbation theory. It leaves out thermal expansion, anharmonicity, defects and all other scattering. The mean is a third of the Hall tensor's trace, and is negative for electrons. Our Hall coefficients missed their lab check, which was fixed beforehand for equal paths. In 15 nonmagnetic compounds at room temperature, two of them silicides and none an aluminide, the main method's differed from the measured ones by a median 59%, with one sign wrong, and 5 of 14 elements' signs were wrong too. For equal times the compounds' differed by 57%, with no sign wrong. With the phonons' own scattering they differed by 39%, with no sign wrong, in the 14 that gave a value. Most of the measurements are of films or were read off figures, and three doubtful ones were left out. Other studies of three of our worst misses, which we looked for only afterwards, differ from those used by up to tenfold and lie nearer to ours, so these figures may overstate our errors up to twofold."], "members": [{"member": "LiPd (Pm-3m)", "r²SCAN": -1.07, "PBEsol": -0.724, "RPBE": -1.23}, {"member": "LiAg (Pm-3m)", "r²SCAN": -0.687, "PBEsol": -0.639, "RPBE": -0.781}, {"member": "LiHg (Pm-3m)", "r²SCAN": -1.05, "PBEsol": -0.982, "RPBE": -1.19}, {"member": "LiTl (Pm-3m)", "note": "In r²SCAN, PBEsol and RPBE the program puts the Hall tensor's numerical error at over 5%. In r²SCAN, PBEsol and RPBE the program warned that its phonons hadn't converged with their meshes.", "r²SCAN": -0.101, "PBEsol": -0.061, "RPBE": -0.06}, {"member": "LiPb (Pm-3m)", "note": "Its lattice has imaginary harmonic phonons at 295 K in r²SCAN, of up to 5.8i meV. Whether the real crystal keeps this structure wasn't calculated. In r²SCAN the program warned that its phonons hadn't converged with their meshes. In PBEsol and RPBE the program puts the Hall tensor's numerical error at over 5%. In PBEsol and RPBE the program warned that its phonons hadn't converged with their meshes. There's no value in r²SCAN.", "PBEsol": 0.011, "RPBE": -0.096}], "agreement": {"margin": 0.05, "all methods": {"on_each_member's_sign": {"agree": 4, "disagree": 0, "too_close_to_tell": 1}, "on_each_pair's_order": {"agree": 8, "disagree": 0, "too_close_to_tell": 2}}, "RPBE against PBEsol": {"on_each_member's_sign": {"agree": 4, "disagree": 0, "too_close_to_tell": 1}, "on_each_pair's_order": {"agree": 8, "disagree": 0, "too_close_to_tell": 2}, "mean_difference": -0.192, "mean_absolute_difference_as_percent_of_the_mean_size": 39.9, "mean_absolute_difference_in_changes_between_members_as_percent_of_their_mean_size": 42.1}, "r²SCAN against PBEsol": {"on_each_member's_sign": {"agree": 4, "disagree": 0}, "on_each_pair's_order": {"agree": 5, "disagree": 0, "too_close_to_tell": 1}, "mean_difference": -0.126, "mean_absolute_difference_as_percent_of_the_mean_size": 20.9, "mean_absolute_difference_in_changes_between_members_as_percent_of_their_mean_size": 32.9}}}, {"quantity": "the transverse magnetoresistance at 295 K, in 10 T and for a path of 10 nm, in %", "methods_and_checks": ["Plane-wave PAW DFT, on perfect crystals at zero pressure, some of which may really be disordered, or stable only at another pressure or temperature. The main method is r²SCAN. Every method takes the main one's 0 K lattice. The transport is semiclassical, and the scattering isn't calculated: all states are assumed to have equal paths. It's a mean over three axes at right angles, and has no lab check."], "members": [{"member": "LiPd (Pm-3m)", "r²SCAN": 0.22, "PBEsol": 0.42, "LAK": 0.033, "HSE06": 0.032, "r²SCAN with spin–orbit coupling": 0.23}, {"member": "LiAg (Pm-3m)", "r²SCAN": 0.77, "PBEsol": 0.81, "LAK": 0.78, "HSE06": 0.75, "r²SCAN with spin–orbit coupling": 0.73}, {"member": "LiHg (Pm-3m)", "r²SCAN": 0.39, "PBEsol": 0.39, "LAK": 0.39, "HSE06": 0.4, "r²SCAN with spin–orbit coupling": 0.37}, {"member": "LiTl (Pm-3m)", "r²SCAN": 0.96, "PBEsol": 0.99, "LAK": 0.98, "HSE06": 0.95, "r²SCAN with spin–orbit coupling": 0.72}, {"member": "LiPb (Pm-3m)", "note": "Its lattice has imaginary harmonic phonons at 295 K in r²SCAN, of up to 5.8i meV. Whether the real crystal keeps this structure wasn't calculated. In r²SCAN the program warned that its phonons hadn't converged with their meshes.", "r²SCAN": 1.9, "PBEsol": 1.9, "LAK": 1.9, "HSE06": 1.9, "r²SCAN with spin–orbit coupling": 1.1}], "agreement": {"margin": 0.01, "all methods": {"on_each_member's_sign": {"agree": 5, "disagree": 0}, "on_each_pair's_order": {"agree": 8, "disagree": 1, "too_close_to_tell": 1}}, "PBEsol against r²SCAN": {"on_each_member's_sign": {"agree": 5, "disagree": 0}, "on_each_pair's_order": {"agree": 9, "disagree": 1}, "mean_difference": 0.054, "mean_absolute_difference_as_percent_of_the_mean_size": 6.4, "mean_absolute_difference_in_changes_between_members_as_percent_of_their_mean_size": 11.2}, "LAK against r²SCAN": {"on_each_member's_sign": {"agree": 5, "disagree": 0}, "on_each_pair's_order": {"agree": 10, "disagree": 0}, "mean_difference": -0.0314, "mean_absolute_difference_as_percent_of_the_mean_size": 5.1, "mean_absolute_difference_in_changes_between_members_as_percent_of_their_mean_size": 10.8}, "HSE06 against r²SCAN": {"on_each_member's_sign": {"agree": 5, "disagree": 0}, "on_each_pair's_order": {"agree": 10, "disagree": 0}, "mean_difference": -0.0416, "mean_absolute_difference_as_percent_of_the_mean_size": 5.4, "mean_absolute_difference_in_changes_between_members_as_percent_of_their_mean_size": 10.6}, "r²SCAN with spin–orbit coupling against r²SCAN": {"on_each_member's_sign": {"agree": 5, "disagree": 0}, "on_each_pair's_order": {"agree": 9, "disagree": 0, "too_close_to_tell": 1}, "mean_difference": -0.218, "mean_absolute_difference_as_percent_of_the_mean_size": 26.2, "mean_absolute_difference_in_changes_between_members_as_percent_of_their_mean_size": 46.8}}}]}